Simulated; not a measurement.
{"formula": "Fr2KGdCl6", "space_group": "Fm-3m", "property": "electric field gradients and quadrupole couplings", "method": {"name": "r²SCAN+rVV10", "program": "dft", "known_error": "In our tests on 74 crystals, none a known magnet or with a U, 83 quadrupole couplings lay typically 10% from the measured ones, but small ones can be far off, and in four salts with nearly degenerate d orbitals Fe's Mössbauer splittings were mostly 1.6 to 3 times too large."}, "notes": ["The gradients are for atoms at rest. Vzz is the tensor's principal value of largest size. A coupling is the size of eQVzz/h, for the isotope's tabulated quadrupole moment Q (Stone, IAEA, INDC(NDS)-0833, 2021).", "Spin–orbit coupling is left out, which can move the gradients at and beside Gd. In our tests it moved some heavy elements' by next to nothing, and Bi's in Bi₂Se₃ by over half.", "The gradients are those of the magnetic state, whose order, uneven filling of the orbitals or slight distortion can give a site a gradient or an asymmetry that the structure's symmetry forbids. Where it makes a site's atoms differ, the largest is given. An NQR line leaves out the hyperfine field of that order, which would split it.", "The remaining notes are on the crystal's structure and ground state.", "Nearly all the compounds of Fr from which the hull is built are copies of like elements' compounds, so a missing competing phase is likelier than usual.", "The gap of a halide in r²SCAN+rVV10 is typically 25 to 35% too narrow, by our tests.", "With spin–orbit coupling a gap in r²SCAN+rVV10 is usually too narrow, so it needn't be nearer the real one than the gap without.", "r²SCAN+rVV10 can choose the wrong magnetic order, or give one to a crystal that really has none."], "caution": "The crystal's structure or ground state is in some doubt; see the notes after the results.", "structure": {"cell": {"a": 11.166}, "sites": [["Fr", "8c", 0.25, 0.25, 0.25], ["K", "4a", 0, 0, 0], ["Gd", "4b", 0.5, 0.5, 0.5], ["Cl", "24e", 0.2629, 0, 0]], "relaxed_in": "r²SCAN+rVV10", "starting_structure": "a guess, made by putting other elements into another crystal's structure, with its cell estimated from like compounds, by learned potentials and a fit to DFT's volumes"}, "values": {"sites": {"Fr": {"Vzz_1e21_V_per_m2": 0.0}, "K": {"Vzz_1e21_V_per_m2": 0.0}, "Gd": {"Vzz_1e21_V_per_m2": 0.0}, "Cl": {"Vzz_1e21_V_per_m2": 1.81, "asymmetry": 0.0, "Vzz_axis": "along ⟨100⟩ (along its bonds to Gd and K)", "isotope": "35Cl", "quadrupole_coupling_size_MHz": 3.57, "highest_NQR_line_MHz": 1.79}}}, "ground_state": {"method": "r²SCAN+rVV10", "program": "dft", "energy_above_hull_meV_per_atom": 0, "magnetic_order": "ferromagnetic", "kind_of_order_is_decided_in_this_method": false}, "notes_on_the_results": {"notes": ["Among the atoms of Cl, Vzz lies along 3 different directions.", "By Löwdin's projections, Cl's p orbital along the axis of Vzz holds 1.82 electrons, and the two across it 1.90 each on average. These counts move charge from anions to cations, so they compare only between sites with like neighbours, and to about 0.03 electron. In our tests an imbalance of under 0.2 electron followed the gradient poorly.", "The remaining notes are on the crystal's structure and ground state.", "The magnetic order is undecided, since the lowest states are too close to rank with confidence. The spins lie 7.9 Å or more apart and hardly couple, so they would be paramagnetic at all but the lowest temperatures."]}, "run_times": {"this_property": ["r²SCAN+rVV10 single point with electric field gradients (10 atoms, 128 k-points, spin-polarised): 82 s on 4 vCPUs (Intel Xeon).", "r²SCAN+rVV10 single point (10 atoms, 128 k-points, spin-polarised): 48 s on 4 vCPUs (AMD EPYC).", "Together these used 8.7 vCPU-minutes."]}}